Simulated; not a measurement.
{"material": "MoAl₅ on 6H-SiC(000-1)", "family": "contacts to silicon carbide", "design": {"semiconductor": "6H-SiC", "face": "(000-1)", "contact": "MoAl5"}, "name": "MoAl₅ on 6H-SiC(000-1)", "semiconductor": "6H-SiC", "semiconductor_face": "(000-1)", "contact": "MoAl5", "contact_structure": "relaxed from COD 1522874", "contact_space_group": "P6_322", "spin": "none, so any magnetic order is left out", "terminating_element": null, "segregated_element": null, "method": "Periodic cells of alternating semiconductor and contact, each with two interfaces and its own orientation of the contact, which takes the strain. The learned potential PET-MAD chose each cell's endings and arrangement. Our DFT code then relaxed all but the semiconductor's middle in r²SCAN (PAW, 480 eV). A barrier joins r²SCAN's Fermi level to the bulk's HSE06 band edges through the electrostatic potential in that middle, with spin–orbit coupling in the valence edge. It is the named face's, and the interface energy is the mean of that face's and the opposite one's. The interface energy is against the bulk semiconductor and the strained contact, whose strain energy is the learned potential's, at the chemical potentials given, which are in the middle of any range that is left free, and against the pure element for any added atoms. That with no reservoir has each cell at the potentials that favour it least, of those that the two crystals allow. A relaxation has settled once its forces are under 0.12 eV/Å and the next step promises under 0.03 eV, or once they are under 0.35 eV/Å and two steps have gained under 0.03 eV.", "check_against_measurements": {"summary": "This method failed its comparison with measurements on such contacts. Against 8 published barriers of cleanly laid or reacted contacts on bare 6H-SiC, it was 0.39 eV off (root mean square), and 0.18 eV too high on average. Seven more, on oxygen-covered 3C-SiC, were 0.71 eV too low. Over all 15, the difference between two contacts was 0.51 eV off, which is worse than the 0.41 eV of predicting none, and had the right sign in only 12 of 23 pairs that differ by 0.2 eV or more. Most compounds, and interface energies, are unchecked. The calculated gaps are 0.11 to 0.14 eV under the measured ones in Hara's thesis (Kyoto University). So these values are this method's, and aren't known to be a real contact's.", "properties": {}}, "notes": ["on this polar face the barrier is rough, as the potential's slope in the semiconductor's middle is followed in a straight line to the face", "every interface is clean and at 0 K; the search lets the outer 3 to 4 Å of each crystal mix, which for a reactive metal can take up most or all of the contact, as that may be only 11 Å thick", "the search is short and can miss the lowest arrangement, and the barriers have no image lowering or band bending", "the k-mesh is shifted to leave out the zone's centre, so states at a band's very edge aren't sampled; a negative barrier means that the Fermi level lies in the band, and its size is rough", "VASP supplied the band edges' small steps from the k-mesh to the true extrema, and the spin–orbit shift", "the search could add or remove outer atoms, so the element that meets the contact needn't be the one that usually ends this face"], "electron_barrier_eV": 1.96, "hole_barrier_eV": 0.95, "hse06_band_gap_eV": 2.91, "interface_energy_J_per_m2": 1.73, "interface_energy_with_no_reservoir_J_per_m2": 1.78, "values_are": "means over the cells", "cells_without_a_result": 0, "barrier_standard_error_eV": 0.19, "barrier_standard_error_is": "from the 0.27 eV by which such a contact's cells usually scatter", "chemical_potentials_against_the_elements_eV": {"Si": -0.36, "C": -0.36, "Mo": -0.8, "Al": -0.16}, "cells": [{"contact_face": "(0001)", "contact_strains_percent": [-3.5, -3.5], "area_angstrom2": 57.4, "formula": "C63Al58Mo12Si63", "electron_barrier_eV": 1.94, "hole_barrier_eV": 0.97, "interface_energy_J_per_m2": 1.73, "rough_electron_barrier_at_the_opposite_face_eV": 1.4, "k_mesh": [4, 4, 1], "largest_force_eV_per_angstrom": 0.032, "relaxation_settled": true, "thickest_mixed_layer_angstrom": 0.0, "contact_atoms": 70, "contact_atoms_over_3.6_angstrom_from_the_semiconductors": 54, "structure_from_the_learned_potential": {"lattice_angstrom": [[-7.692, -2.664, 0.0], [-1.538, -7.993, 0.0], [-3.323, -4.81, 40.766]], "species": ["Al", "Al", "Al", "Al", "Al", "Al", "Al", "Al", "Al", "Mo", "Mo", "Al", "Al", "Al", "Al", "Al", "Al", "Mo", "Si", "Si", "Si", "Si", "Si", "Si", "Si", "C", "C", "C", "C", "C", "C", "C", "Si", "Si", "Si", "Si", "Si", "Si", "Si", "C", "C", "C", "C", "C", "C", "C", "Si", "Si", "Si", "Si", "Si", "Si", "Si", "C", "C", "C", "C", "C", "C", "C", "Si", "Si", "Si", "Si", "Si", "Si", "Si", "C", "C", "C", "C", "C", "C", "C", "Si", "Si", "Si", "Si", "Si", "Si", "Si", "C", "C", "C", "C", "C", "C", "C", "Si", "Si", "Si", "Si", "Si", "Si", "Si", "C", "C", "C", "C", "C", "C", "C", "Si", "Si", "Si", "Si", "Si", "Si", "Si", "C", "C", "C", "C", "C", "C", "C", "Si", "Si", "Si", "Si", "Si", "Si", "Si", "C", "C", "C", "C", "C", "C", "C", "Si", "Si", "Si", "Si", "Si", "Si", "Si", "C", "C", "C", "C", "C", "C", "C", "Al", "Al", "Al", "Al", "Al", "Al", "Al", "Al", "Al", "Mo", "Al", "Al", "Al", "Mo", "Mo", "Al", "Al", "Al", "Al", "Al", "Al", "Al", "Al", "Al", "Al", "Al", "Al", "Al", "Al", "Al", "Al", "Mo", "Mo", "Mo", "Al", "Al", "Al", "Al", "Al", "Al", "Al", "Al", "Al", "Al", "Al", "Al", "Al", "Al", "Al", "Mo", "Mo", "Mo"], "cartesian_positions_angstrom": [[-3.612, -7.37, -15.104], [-2.566, -2.104, -15.105], [-7.65, -3.832, -15.102], [-8.732, -9.194, -14.977], [-8.21, -6.482, -14.976], [-6.122, -8.288, -14.975], [-3.079, -4.744, -14.947], [-5.645, -5.607, -14.944], [-5.108, -2.953, -14.939], [-1.533, -0.883, -13.132], [-7.689, -7.988, -12.753], [-2.606, -6.271, -12.719], [-5.106, -7.15, -12.726], [-2.012, -3.507, -12.728], [-4.016, -1.777, -12.714], [-6.717, -2.645, -12.726], [-7.209, -5.249, -12.717], [-4.615, -4.437, -12.428], [-1.538, -0.886, -10.597], [-7.692, -6.328, -10.4], [-6.249, -8.822, -10.396], [-1.444, -6.162, -10.394], [-6.171, -3.579, -10.364], [-3.092, -3.52, -10.361], [-4.582, -6.218, -10.36], [-4.614, -4.439, -9.803], [-7.715, -4.485, -9.822], [-3.105, -1.73, -9.821], [-3.026, -7.101, -9.819], [-1.561, -4.421, -9.704], [-7.695, -9.796, -9.704], [-6.127, -7.092, -9.702], [-7.705, -4.452, -7.908], [-3.081, -1.756, -7.907], [-3.058, -7.108, -7.906], [-4.615, -4.439, -7.865], [-1.546, -4.431, -7.836], [-7.693, -9.779, -7.836], [-6.143, -7.1, -7.835], [-1.549, -2.65, -7.255], [-0.005, -0.014, -7.255], [-4.603, -2.665, -7.253], [-6.157, -5.316, -7.254], [-3.083, -5.336, -7.254], [-4.598, -7.989, -7.255], [-7.692, -7.992, -7.236], [-7.69, -7.992, -5.344], [-6.155, -5.322, -5.352], [-4.608, -2.664, -5.351], [-4.606, -7.992, -5.355], [-3.079, -5.333, -5.352], [-1.541, -2.657, -5.355], [-0.002, -0.006, -5.355], [-1.541, -4.438, -4.724], [-7.693, -4.442, -4.719], [-7.691, -9.773, -4.723], [-6.148, -7.102, -4.723], [-4.614, -4.44, -4.721], [-3.076, -1.772, -4.719], [-3.072, -7.106, -4.719], [-1.538, -4.441, -2.831], [-7.692, -4.441, -2.831], [-7.692, -9.77, -2.831], [-6.153, -7.105, -2.831], [-4.615, -4.441, -2.831], [-3.077, -1.776, -2.831], [-3.077, -7.105, -2.831], [-3.077, -3.553, -2.204], [-1.538, -0.888, -2.204], [-1.538, -6.217, -2.204], [-7.692, -6.217, -2.204], [-6.153, -3.553, -2.204], [-6.153, -8.882, -2.204], [-4.615, -6.217, -2.204], [-3.077, -3.553, -0.317], [-1.538, -0.888, -0.317], [-1.538, -6.217, -0.317], [-7.692, -6.217, -0.317], [-6.153, -3.553, -0.317], [-6.153, -8.882, -0.317], [-4.615, -6.217, -0.317], [-7.692, -7.993, 0.307], [-6.153, -5.329, 0.307], [-4.615, -2.664, 0.307], [-4.615, -7.993, 0.307], [-3.077, -5.329, 0.307], [-1.538, -2.664, 0.307], [0.0, 0.0, 0.307], [-7.692, -7.993, 2.2], [-6.153, -5.329, 2.2], [-4.615, -2.664, 2.2], [-4.615, -7.993, 2.2], [-3.077, -5.329, 2.2], [-1.538, -2.664, 2.2], [0.0, 0.0, 2.2], [-3.077, -3.553, 2.831], [-1.538, -0.888, 2.831], [-1.538, -6.217, 2.831], [-7.692, -6.217, 2.831], [-6.153, -3.553, 2.831], [-6.153, -8.882, 2.831], [-4.615, -6.217, 2.831], [-3.076, -3.556, 4.722], [-1.536, -0.891, 4.722], [-1.538, -6.219, 4.721], [-7.692, -6.218, 4.725], [-6.152, -3.554, 4.722], [-6.155, -8.884, 4.723], [-4.614, -6.222, 4.723], [-1.538, -4.445, 5.348], [-7.69, -4.44, 5.351], [-7.695, -9.772, 5.349], [-6.155, -7.108, 5.348], [-4.615, -4.445, 5.345], [-3.076, -1.779, 5.342], [-3.074, -7.108, 5.348], [-3.076, -1.78, 7.234], [-4.616, -4.447, 7.238], [-3.072, -7.108, 7.241], [-1.537, -4.448, 7.243], [-7.697, -9.774, 7.244], [-6.156, -7.11, 7.244], [-7.692, -4.439, 7.248], [-4.619, -2.668, 7.85], [-1.538, -2.671, 7.851], [-4.608, -7.994, 7.85], [-6.154, -5.331, 7.857], [-3.077, -5.336, 7.864], [-7.693, -8.005, 7.871], [-1.542, -7.991, 7.89], [-4.611, -2.668, 9.745], [-4.612, -7.995, 9.748], [-1.536, -2.67, 9.751], [-6.151, -5.329, 9.761], [-3.076, -5.332, 9.768], [-7.696, -8.008, 9.783], [-1.546, -7.992, 9.816], [-3.074, -1.776, 10.327], [-6.148, -7.114, 10.335], [-1.542, -4.448, 10.366], [-7.692, -4.444, 10.365], [-4.613, -4.438, 10.365], [-7.683, -9.782, 10.417], [-3.092, -7.104, 10.424], [-3.119, -1.755, 12.301], [-6.219, -7.14, 12.3], [-7.748, -4.624, 12.338], [-1.428, -4.291, 12.343], [-4.504, -4.397, 12.356], [-5.953, -2.203, 12.377], [-3.459, -6.863, 12.394], [-1.73, -2.15, 14.413], [-7.477, -6.538, 14.428], [-5.343, -8.36, 14.478], [-4.895, -5.75, 14.488], [-4.315, -2.963, 14.493], [-7.983, -9.134, 14.589], [-6.819, -3.841, 14.603], [-2.389, -4.859, 14.639], [-2.741, -7.526, 14.701], [-8.934, -10.432, 16.848], [-2.797, -3.3, 16.768], [-5.911, -6.884, 16.752], [-8.455, -7.742, 16.818], [-3.849, -8.654, 16.8], [-5.32, -4.228, 16.765], [-3.327, -5.997, 16.828], [-6.408, -9.554, 16.766], [-7.922, -5.094, 16.756], [-2.292, -4.794, 19.035], [-5.373, -8.352, 19.019], [-6.893, -3.919, 19.031], [-2.801, -7.469, 19.049], [-4.338, -3.024, 19.006], [-7.413, -6.568, 19.026], [-7.931, -9.238, 19.042], [-1.771, -2.136, 19.011], [-4.855, -5.697, 19.017], [-3.825, -4.503, 21.256], [-6.907, -8.055, 21.275], [-0.752, -0.958, 21.265], [-5.873, -2.728, 21.272], [-1.262, -3.615, 21.263], [-4.342, -7.176, 21.262], [-1.773, -6.286, 21.281], [-3.313, -1.845, 21.256], [-6.391, -5.392, 21.264], [-2.802, -7.48, 23.509], [-4.331, -3.018, 23.505], [-7.432, -6.572, 23.51], [-7.927, -9.242, 23.553], [-1.777, -2.137, 23.519], [-4.851, -5.689, 23.469], [-2.282, -4.799, 23.494], [-5.367, -8.367, 23.491], [-6.914, -3.909, 23.494]]}, "structure_relaxed_in_r2scan": {"lattice_angstrom": [[-7.692, -2.664, 0.0], [-1.538, -7.993, 0.0], [-3.325, -4.812, 40.846]], "species": ["Al", "Al", "Al", "Al", "Al", "Al", "Al", "Al", "Al", "Mo", "Mo", "Al", "Al", "Al", "Al", "Al", "Al", "Mo", "Si", "Si", "Si", "Si", "Si", "Si", "Si", "C", "C", "C", "C", "C", "C", "C", "Si", "Si", "Si", "Si", "Si", "Si", "Si", "C", "C", "C", "C", "C", "C", "C", "Si", "Si", "Si", "Si", "Si", "Si", "Si", "C", "C", "C", "C", "C", "C", "C", "Si", "Si", "Si", "Si", "Si", "Si", "Si", "C", "C", "C", "C", "C", "C", "C", "Si", "Si", "Si", "Si", "Si", "Si", "Si", "C", "C", "C", "C", "C", "C", "C", "Si", "Si", "Si", "Si", "Si", "Si", "Si", "C", "C", "C", "C", "C", "C", "C", "Si", "Si", "Si", "Si", "Si", "Si", "Si", "C", "C", "C", "C", "C", "C", "C", "Si", "Si", "Si", "Si", "Si", "Si", "Si", "C", "C", "C", "C", "C", "C", "C", "Si", "Si", "Si", "Si", "Si", "Si", "Si", "C", "C", "C", "C", "C", "C", "C", "Al", "Al", "Al", "Al", "Al", "Al", "Al", "Al", "Al", "Mo", "Al", "Al", "Al", "Mo", "Mo", "Al", "Al", "Al", "Al", "Al", "Al", "Al", "Al", "Al", "Al", "Al", "Al", "Al", "Al", "Al", "Al", "Mo", "Mo", "Mo", "Al", "Al", "Al", "Al", "Al", "Al", "Al", "Al", "Al", "Al", "Al", "Al", "Al", "Al", "Al", "Mo", "Mo", "Mo"], "cartesian_positions_angstrom": [[-3.616, -7.377, -15.155], [-2.587, -2.104, -15.158], [-7.67, -3.858, -15.158], [-8.742, -9.22, -15.032], [-8.234, -6.494, -15.04], [-6.135, -8.292, -15.038], [-3.084, -4.738, -15.039], [-5.652, -5.64, -15.04], [-5.141, -2.963, -15.042], [-1.538, -0.891, -13.182], [-7.687, -7.996, -12.82], [-2.57, -6.266, -12.791], [-5.073, -7.134, -12.774], [-2.063, -3.498, -12.767], [-4.063, -1.771, -12.802], [-6.715, -2.703, -12.768], [-7.213, -5.309, -12.8], [-4.621, -4.456, -12.795], [-1.539, -0.89, -10.609], [-7.692, -6.308, -10.409], [-6.231, -8.837, -10.409], [-1.464, -6.177, -10.407], [-6.114, -3.6, -10.37], [-3.138, -3.567, -10.372], [-4.598, -6.158, -10.374], [-4.616, -4.441, -9.651], [-7.698, -4.476, -9.838], [-3.103, -1.755, -9.838], [-3.048, -7.096, -9.837], [-1.565, -4.428, -9.731], [-7.692, -9.802, -9.731], [-6.127, -7.091, -9.73], [-7.697, -4.456, -7.915], [-3.087, -1.766, -7.916], [-3.063, -7.104, -7.916], [-4.615, -4.441, -7.798], [-1.552, -4.433, -7.852], [-7.692, -9.787, -7.852], [-6.139, -7.099, -7.852], [-1.55, -2.653, -7.266], [-0.006, -0.015, -7.266], [-4.607, -2.656, -7.228], [-6.166, -5.327, -7.23], [-3.073, -5.342, -7.23], [-4.6, -7.992, -7.265], [-7.692, -7.995, -7.254], [-7.692, -7.994, -5.353], [-6.162, -5.328, -5.343], [-4.61, -2.657, -5.342], [-4.608, -7.994, -5.36], [-3.074, -5.337, -5.343], [-1.542, -2.658, -5.36], [-0.004, -0.006, -5.36], [-1.538, -4.438, -4.724], [-7.697, -4.441, -4.72], [-7.695, -9.771, -4.724], [-6.151, -7.108, -4.724], [-4.615, -4.441, -4.72], [-3.074, -1.772, -4.719], [-3.074, -7.11, -4.72], [-1.538, -4.441, -2.831], [-7.692, -4.441, -2.831], [-7.692, -9.77, -2.831], [-6.153, -7.105, -2.831], [-4.615, -4.441, -2.831], [-3.077, -1.776, -2.831], [-3.077, -7.105, -2.831], [-3.077, -3.553, -2.204], [-1.538, -0.888, -2.204], [-1.538, -6.217, -2.204], [-7.692, -6.217, -2.204], [-6.153, -3.553, -2.204], [-6.153, -8.882, -2.204], [-4.615, -6.217, -2.204], [-3.077, -3.553, -0.317], [-1.538, -0.888, -0.317], [-1.538, -6.217, -0.317], [-7.692, -6.217, -0.317], [-6.153, -3.553, -0.317], [-6.153, -8.882, -0.317], [-4.615, -6.217, -0.317], [-7.692, -7.993, 0.307], [-6.153, -5.329, 0.307], [-4.615, -2.664, 0.307], [-4.615, -7.993, 0.307], [-3.077, -5.329, 0.307], [-1.538, -2.664, 0.307], [0.0, 0.0, 0.307], [-7.692, -7.993, 2.2], [-6.153, -5.329, 2.2], [-4.615, -2.664, 2.2], [-4.615, -7.993, 2.2], [-3.077, -5.329, 2.2], [-1.538, -2.664, 2.2], [0.0, 0.0, 2.2], [-3.077, -3.553, 2.831], [-1.538, -0.888, 2.831], [-1.538, -6.217, 2.831], [-7.692, -6.217, 2.831], [-6.153, -3.553, 2.831], [-6.153, -8.882, 2.831], [-4.615, -6.217, 2.831], [-3.075, -3.552, 4.72], [-1.537, -0.886, 4.72], [-1.537, -6.216, 4.72], [-7.69, -6.215, 4.723], [-6.153, -3.55, 4.721], [-6.154, -8.882, 4.721], [-4.614, -6.217, 4.722], [-1.536, -4.441, 5.345], [-7.69, -4.436, 5.348], [-7.693, -9.769, 5.348], [-6.152, -7.106, 5.348], [-4.613, -4.44, 5.342], [-3.076, -1.775, 5.342], [-3.073, -7.104, 5.345], [-3.074, -1.773, 7.231], [-4.614, -4.44, 7.231], [-3.071, -7.102, 7.236], [-1.534, -4.444, 7.236], [-7.696, -9.768, 7.24], [-6.15, -7.106, 7.24], [-7.691, -4.432, 7.241], [-4.618, -2.662, 7.85], [-1.537, -2.664, 7.841], [-4.602, -7.989, 7.854], [-6.151, -5.325, 7.847], [-3.077, -5.329, 7.858], [-7.689, -7.999, 7.867], [-1.541, -7.983, 7.888], [-4.612, -2.658, 9.744], [-4.606, -7.985, 9.754], [-1.534, -2.662, 9.732], [-6.153, -5.33, 9.74], [-3.069, -5.326, 9.756], [-7.692, -7.999, 9.774], [-1.543, -7.988, 9.81], [-3.072, -1.771, 10.324], [-6.145, -7.106, 10.328], [-1.539, -4.436, 10.342], [-7.689, -4.444, 10.343], [-4.613, -4.44, 10.344], [-7.683, -9.774, 10.424], [-3.084, -7.092, 10.442], [-3.162, -1.754, 12.283], [-6.184, -7.108, 12.279], [-7.7, -4.676, 12.294], [-1.467, -4.238, 12.294], [-4.531, -4.368, 12.344], [-5.969, -2.21, 12.367], [-3.341, -6.729, 12.406], [-1.741, -2.155, 14.366], [-7.513, -6.557, 14.4], [-5.389, -8.36, 14.478], [-4.944, -5.77, 14.484], [-4.343, -2.951, 14.521], [-8.005, -9.134, 14.586], [-6.835, -3.821, 14.558], [-2.453, -4.895, 14.562], [-2.796, -7.557, 14.728], [-8.948, -10.437, 16.824], [-2.81, -3.32, 16.744], [-5.93, -6.894, 16.748], [-8.492, -7.74, 16.787], [-3.892, -8.676, 16.802], [-5.347, -4.232, 16.74], [-3.355, -5.996, 16.807], [-6.436, -9.538, 16.764], [-7.944, -5.081, 16.728], [-2.317, -4.812, 19.025], [-5.404, -8.367, 19.014], [-6.918, -3.932, 19.017], [-2.826, -7.485, 19.04], [-4.366, -3.04, 19.008], [-7.442, -6.586, 19.015], [-7.961, -9.254, 19.015], [-1.792, -2.148, 19.0], [-4.881, -5.71, 18.997], [-3.854, -4.525, 21.254], [-6.938, -8.074, 21.268], [-0.776, -0.977, 21.271], [-5.903, -2.732, 21.266], [-1.298, -3.626, 21.265], [-4.376, -7.178, 21.254], [-1.797, -6.3, 21.272], [-3.335, -1.856, 21.26], [-6.415, -5.408, 21.256], [-2.826, -7.494, 23.534], [-4.35, -3.031, 23.535], [-7.455, -6.583, 23.534], [-7.953, -9.255, 23.52], [-1.803, -2.15, 23.532], [-4.876, -5.701, 23.481], [-2.314, -4.81, 23.485], [-5.394, -8.369, 23.481], [-6.934, -3.92, 23.487]]}}, {"contact_face": "(0001)", "contact_strains_percent": [-3.5, -3.5], "area_angstrom2": 57.4, "formula": "C63Al43Mo9Si63", "electron_barrier_eV": 1.98, "hole_barrier_eV": 0.93, "interface_energy_J_per_m2": 1.73, "rough_electron_barrier_at_the_opposite_face_eV": 1.43, "k_mesh": [4, 4, 1], "largest_force_eV_per_angstrom": 0.097, "relaxation_settled": true, "thickest_mixed_layer_angstrom": 0.0, "contact_atoms": 52, "contact_atoms_over_3.6_angstrom_from_the_semiconductors": 36, "structure_from_the_learned_potential": {"lattice_angstrom": [[6.153, 5.329, 0.0], [-7.692, 2.664, 0.0], [-0.121, 0.763, 36.284]], "species": ["Al", "Al", "Al", "Al", "Al", "Al", "Al", "Al", "Al", "Mo", "Mo", "Al", "Al", "Al", "Al", "Al", "Al", "Mo", "Si", "Si", "Si", "Si", "Si", "Si", "Si", "C", "C", "C", "C", "C", "C", "C", "Si", "Si", "Si", "Si", "Si", "Si", "Si", "C", "C", "C", "C", "C", "C", "C", "Si", "Si", "Si", "Si", "Si", "Si", "Si", "C", "C", "C", "C", "C", "C", "C", "Si", "Si", "Si", "Si", "Si", "Si", "Si", "C", "C", "C", "C", "C", "C", "C", "Si", "Si", "Si", "Si", "Si", "Si", "Si", "C", "C", "C", "C", "C", "C", "C", "Si", "Si", "Si", "Si", "Si", "Si", "Si", "C", "C", "C", "C", "C", "C", "C", "Si", "Si", "Si", "Si", "Si", "Si", "Si", "C", "C", "C", "C", "C", "C", "C", "Si", "Si", "Si", "Si", "Si", "Si", "Si", "C", "C", "C", "C", "C", "C", "C", "Si", "Si", "Si", "Si", "Si", "Si", "Si", "C", "C", "C", "C", "C", "C", "C", "Al", "Al", "Al", "Al", "Al", "Al", "Al", "Al", "Al", "Mo", "Al", "Al", "Al", "Mo", "Mo", "Al", "Al", "Al", "Al", "Al", "Al", "Al", "Al", "Al", "Al", "Al", "Al", "Al", "Al", "Al", "Al", "Mo", "Mo", "Mo"], "cartesian_positions_angstrom": [[-1.558, 6.8, -15.098], [1.058, 5.913, -15.103], [-5.641, 3.291, -15.103], [-0.474, 1.483, -14.979], [-3.1, 2.354, -14.985], [-1.034, 4.189, -14.98], [1.534, 3.28, -14.947], [-3.604, 5.033, -14.948], [3.606, 5.035, -14.944], [0.005, 7.108, -13.122], [-1.536, 2.668, -12.777], [-4.115, 3.512, -12.758], [5.185, 5.344, -12.758], [0.481, 4.487, -12.754], [1.072, 1.718, -12.692], [-2.014, 5.403, -12.694], [2.494, 6.221, -12.696], [3.079, 3.557, -12.41], [-0.001, 7.107, -10.587], [-0.084, 1.829, -10.394], [-1.541, 4.341, -10.398], [-2.991, 1.824, -10.393], [4.632, 4.408, -10.36], [1.56, 4.476, -10.362], [-4.654, 4.445, -10.358], [-1.516, 6.177, -9.809], [1.561, 6.259, -9.808], [-6.199, 3.555, -9.809], [-1.532, 0.86, -9.715], [3.076, 3.555, -9.795], [-3.106, 3.564, -9.717], [0.024, 3.575, -9.718], [-1.525, 6.207, -7.901], [1.543, 6.236, -7.9], [-6.169, 3.55, -7.9], [-1.534, 0.879, -7.84], [-3.087, 3.557, -7.842], [0.008, 3.563, -7.842], [3.077, 3.554, -7.86], [-4.628, 2.67, -7.253], [-1.534, 7.981, -7.254], [0.011, 5.341, -7.254], [3.069, 5.329, -7.253], [-3.072, 5.339, -7.253], [1.544, 2.659, -7.253], [-1.538, 2.666, -7.242], [-4.62, 2.666, -5.354], [-3.073, 5.335, -5.351], [-1.537, 2.667, -5.347], [0.004, 5.335, -5.355], [0.004, -0.004, -5.355], [1.541, 2.661, -5.352], [3.073, 5.33, -5.351], [-6.155, 3.552, -4.719], [3.076, 3.553, -4.72], [-3.079, 3.556, -4.724], [-1.536, 6.217, -4.72], [-1.537, 0.887, -4.724], [0.003, 3.556, -4.723], [1.539, 6.22, -4.719], [-6.153, 3.553, -2.831], [3.077, 3.553, -2.831], [-3.077, 3.553, -2.831], [-1.538, 6.217, -2.831], [-1.538, 0.888, -2.831], [0.0, 3.553, -2.831], [1.538, 6.217, -2.831], [0.0, 1.776, -2.204], [1.538, 4.441, -2.204], [-4.615, 4.441, -2.204], [4.615, 4.441, -2.204], [-3.077, 1.776, -2.204], [-1.538, 4.441, -2.204], [0.0, 7.105, -2.204], [0.0, 1.776, -0.317], [1.538, 4.441, -0.317], [-4.615, 4.441, -0.317], [4.615, 4.441, -0.317], [-3.077, 1.776, -0.317], [-1.538, 4.441, -0.317], [0.0, 7.105, -0.317], [-4.615, 2.664, 0.307], [-3.077, 5.329, 0.307], [-1.538, 2.664, 0.307], [0.0, 5.329, 0.307], [0.0, 0.0, 0.307], [1.538, 2.664, 0.307], [3.077, 5.329, 0.307], [-4.615, 2.664, 2.2], [-3.077, 5.329, 2.2], [-1.538, 2.664, 2.2], [0.0, 5.329, 2.2], [0.0, 0.0, 2.2], [1.538, 2.664, 2.2], [3.077, 5.329, 2.2], [0.0, 1.776, 2.831], [1.538, 4.441, 2.831], [-4.615, 4.441, 2.831], [4.615, 4.441, 2.831], [-3.077, 1.776, 2.831], [-1.538, 4.441, 2.831], [0.0, 7.105, 2.831], [-0.0, 1.774, 4.722], [1.54, 4.438, 4.721], [-4.617, 4.438, 4.725], [4.615, 4.438, 4.721], [-3.076, 1.775, 4.723], [-1.539, 4.44, 4.723], [0.0, 7.103, 4.723], [-6.157, 3.548, 5.351], [3.078, 3.55, 5.348], [-3.077, 3.552, 5.349], [-1.539, 6.217, 5.348], [-1.538, 0.884, 5.346], [0.0, 3.551, 5.343], [1.54, 6.214, 5.344], [0.001, 3.547, 7.235], [1.54, 6.215, 7.238], [-1.538, 0.881, 7.24], [-1.54, 6.22, 7.243], [3.08, 3.549, 7.242], [-3.077, 3.55, 7.244], [-6.158, 3.546, 7.249], [-1.537, 2.654, 7.851], [-0.002, 5.327, 7.851], [1.541, 2.66, 7.854], [-4.617, 2.658, 7.86], [3.078, 5.327, 7.864], [-3.07, 5.329, 7.868], [-0.009, -0.002, 7.889], [0.001, 5.321, 9.746], [-1.538, 2.657, 9.748], [1.54, 2.658, 9.755], [3.077, 5.324, 9.768], [-4.616, 2.654, 9.765], [-3.069, 5.334, 9.778], [-0.01, 0.003, 9.814], [-0.003, 3.542, 10.333], [-3.067, 3.546, 10.334], [3.079, 3.553, 10.364], [1.534, 6.204, 10.369], [-6.154, 3.547, 10.366], [-1.529, 6.212, 10.41], [-1.553, 0.896, 10.427], [-3.076, 3.658, 12.3], [-0.059, 3.595, 12.309], [3.032, 3.356, 12.339], [-6.01, 3.664, 12.337], [1.534, 6.044, 12.359], [-1.085, 6.284, 12.368], [-1.966, 1.132, 12.387], [0.943, 2.522, 14.412], [-4.282, 4.362, 14.433], [-1.632, 3.405, 14.478], [-3.68, 1.746, 14.488], [0.352, 5.182, 14.505], [-2.285, 6.096, 14.559], [-6.283, 2.459, 14.587], [2.957, 4.449, 14.641], [-1.059, 0.743, 14.693], [0.419, 1.068, 16.816], [1.896, 5.549, 16.785], [-2.697, 4.605, 16.757], [-4.731, 2.86, 16.766], [4.481, 4.626, 16.852], [-0.108, 3.728, 16.75], [-2.169, 1.957, 16.789], [-0.657, 6.37, 16.773], [2.442, 2.859, 16.771], [-6.265, 2.539, 18.987], [2.944, 4.329, 19.075], [-1.652, 3.445, 19.031], [-4.207, 4.329, 19.021], [-1.149, 0.794, 19.048], [0.382, 5.201, 19.014], [-3.698, 1.658, 19.009], [-2.183, 6.095, 19.02], [0.91, 2.557, 19.007]]}, "structure_relaxed_in_r2scan": {"lattice_angstrom": [[6.153, 5.329, 0.0], [-7.692, 2.664, 0.0], [-0.088, 0.826, 36.352]], "species": ["Al", "Al", "Al", "Al", "Al", "Al", "Al", "Al", "Al", "Mo", "Mo", "Al", "Al", "Al", "Al", "Al", "Al", "Mo", "Si", "Si", "Si", "Si", "Si", "Si", "Si", "C", "C", "C", "C", "C", "C", "C", "Si", "Si", "Si", "Si", "Si", "Si", "Si", "C", "C", "C", "C", "C", "C", "C", "Si", "Si", "Si", "Si", "Si", "Si", "Si", "C", "C", "C", "C", "C", "C", "C", "Si", "Si", "Si", "Si", "Si", "Si", "Si", "C", "C", "C", "C", "C", "C", "C", "Si", "Si", "Si", "Si", "Si", "Si", "Si", "C", "C", "C", "C", "C", "C", "C", "Si", "Si", "Si", "Si", "Si", "Si", "Si", "C", "C", "C", "C", "C", "C", "C", "Si", "Si", "Si", "Si", "Si", "Si", "Si", "C", "C", "C", "C", "C", "C", "C", "Si", "Si", "Si", "Si", "Si", "Si", "Si", "C", "C", "C", "C", "C", "C", "C", "Si", "Si", "Si", "Si", "Si", "Si", "Si", "C", "C", "C", "C", "C", "C", "C", "Al", "Al", "Al", "Al", "Al", "Al", "Al", "Al", "Al", "Mo", "Al", "Al", "Al", "Mo", "Mo", "Al", "Al", "Al", "Al", "Al", "Al", "Al", "Al", "Al", "Al", "Al", "Al", "Al", "Al", "Al", "Al", "Mo", "Mo", "Mo"], "cartesian_positions_angstrom": [[-1.567, 6.796, -15.151], [1.045, 5.903, -15.163], [-5.645, 3.29, -15.159], [-0.5, 1.466, -15.026], [-3.121, 2.362, -15.024], [-1.025, 4.181, -15.031], [1.526, 3.25, -15.038], [-3.591, 5.04, -15.036], [3.583, 5.039, -15.041], [0.007, 7.101, -13.18], [-1.534, 2.662, -12.825], [-4.145, 3.538, -12.813], [5.159, 5.287, -12.814], [0.531, 4.479, -12.819], [1.041, 1.713, -12.742], [-2.006, 5.365, -12.742], [2.513, 6.231, -12.736], [3.073, 3.545, -12.764], [0.002, 7.104, -10.609], [-0.065, 1.818, -10.398], [-1.54, 4.366, -10.394], [-3.009, 1.812, -10.395], [4.567, 4.385, -10.377], [1.608, 4.425, -10.374], [-4.638, 4.515, -10.38], [-1.532, 6.192, -9.828], [1.558, 6.233, -9.828], [-6.176, 3.563, -9.831], [-1.536, 0.856, -9.74], [3.076, 3.556, -9.635], [-3.106, 3.569, -9.741], [0.028, 3.571, -9.738], [-1.534, 6.206, -7.91], [1.547, 6.225, -7.91], [-6.164, 3.556, -7.912], [-1.535, 0.872, -7.856], [-3.092, 3.559, -7.857], [0.013, 3.563, -7.854], [3.077, 3.554, -7.79], [-4.628, 2.665, -7.265], [-1.531, 7.981, -7.264], [0.008, 5.341, -7.263], [3.071, 5.34, -7.227], [-3.064, 5.329, -7.229], [1.533, 2.654, -7.229], [-1.538, 2.664, -7.259], [-4.621, 2.664, -5.36], [-3.068, 5.328, -5.342], [-1.538, 2.664, -5.356], [0.003, 5.335, -5.359], [0.004, -0.006, -5.36], [1.534, 2.657, -5.342], [3.074, 5.337, -5.341], [-6.154, 3.549, -4.72], [3.077, 3.553, -4.72], [-3.079, 3.549, -4.724], [-1.534, 6.217, -4.72], [-1.533, 0.888, -4.724], [-0.002, 3.556, -4.724], [1.537, 6.22, -4.719], [-6.153, 3.553, -2.831], [3.077, 3.553, -2.831], [-3.077, 3.553, -2.831], [-1.538, 6.217, -2.831], [-1.538, 0.888, -2.831], [0.0, 3.553, -2.831], [1.538, 6.217, -2.831], [0.0, 1.776, -2.204], [1.538, 4.441, -2.204], [-4.615, 4.441, -2.204], [4.615, 4.441, -2.204], [-3.077, 1.776, -2.204], [-1.538, 4.441, -2.204], [0.0, 7.105, -2.204], [0.0, 1.776, -0.317], [1.538, 4.441, -0.317], [-4.615, 4.441, -0.317], [4.615, 4.441, -0.317], [-3.077, 1.776, -0.317], [-1.538, 4.441, -0.317], [0.0, 7.105, -0.317], [-4.615, 2.664, 0.307], [-3.077, 5.329, 0.307], [-1.538, 2.664, 0.307], [0.0, 5.329, 0.307], [0.0, 0.0, 0.307], [1.538, 2.664, 0.307], [3.077, 5.329, 0.307], [-4.615, 2.664, 2.2], [-3.077, 5.329, 2.2], [-1.538, 2.664, 2.2], [0.0, 5.329, 2.2], [0.0, 0.0, 2.2], [1.538, 2.664, 2.2], [3.077, 5.329, 2.2], [0.0, 1.776, 2.831], [1.538, 4.441, 2.831], [-4.615, 4.441, 2.831], [4.615, 4.441, 2.831], [-3.077, 1.776, 2.831], [-1.538, 4.441, 2.831], [0.0, 7.105, 2.831], [-0.002, 1.771, 4.721], [1.538, 4.435, 4.721], [-4.617, 4.435, 4.724], [4.614, 4.435, 4.72], [-3.077, 1.772, 4.722], [-1.54, 4.438, 4.722], [-0.001, 7.1, 4.721], [-6.158, 3.544, 5.347], [3.078, 3.547, 5.345], [-3.077, 3.548, 5.347], [-1.54, 6.214, 5.347], [-1.539, 0.88, 5.344], [-0.003, 3.548, 5.343], [1.538, 6.21, 5.343], [-0.003, 3.542, 7.232], [1.536, 6.21, 7.232], [-1.539, 0.876, 7.236], [-1.543, 6.214, 7.24], [3.079, 3.543, 7.237], [-3.076, 3.544, 7.24], [-6.162, 3.541, 7.241], [-1.539, 2.644, 7.854], [-0.005, 5.323, 7.85], [1.537, 2.655, 7.841], [-4.618, 2.653, 7.85], [3.075, 5.322, 7.857], [-3.072, 5.323, 7.866], [-0.012, -0.009, 7.886], [-0.005, 5.313, 9.744], [-1.543, 2.642, 9.755], [1.535, 2.65, 9.733], [3.074, 5.31, 9.755], [-4.616, 2.654, 9.745], [-3.074, 5.322, 9.773], [-0.01, -0.008, 9.807], [-0.006, 3.536, 10.322], [-3.073, 3.535, 10.331], [3.069, 3.541, 10.342], [1.538, 6.205, 10.352], [-6.153, 3.543, 10.344], [-1.532, 6.203, 10.418], [-1.557, 0.877, 10.439], [-3.064, 3.596, 12.28], [-0.063, 3.62, 12.283], [2.937, 3.366, 12.297], [-5.973, 3.668, 12.294], [1.504, 6.055, 12.355], [-1.072, 6.286, 12.36], [-2.005, 0.881, 12.402], [0.982, 2.564, 14.359], [-4.248, 4.431, 14.392], [-1.626, 3.485, 14.499], [-3.658, 1.815, 14.476], [0.363, 5.224, 14.534], [-2.262, 6.154, 14.564], [-6.268, 2.488, 14.552], [3.009, 4.549, 14.561], [-1.019, 0.841, 14.711], [0.457, 1.128, 16.806], [1.924, 5.607, 16.758], [-2.671, 4.668, 16.758], [-4.711, 2.929, 16.744], [4.495, 4.693, 16.822], [-0.09, 3.773, 16.751], [-2.154, 2.029, 16.78], [-0.632, 6.443, 16.77], [2.475, 2.936, 16.725], [-6.239, 2.611, 18.996], [2.969, 4.396, 19.027], [-1.634, 3.515, 19.039], [-4.186, 4.397, 19.025], [-1.125, 0.856, 19.047], [0.409, 5.263, 19.02], [-3.676, 1.741, 18.997], [-2.152, 6.174, 19.007], [0.928, 2.627, 19.0]]}}], "run_times": ["structure search with the learned potential PET-MAD, 3 runs (178 to 231 atoms): 854 to 1,171 s each on 16 vCPUs (Intel Xeon).", "r²SCAN relaxation in our DFT code, 2 runs (178 to 196 atoms): 140 to 229 s each on 16 vCPUs (AMD EPYC).", "r²SCAN single point in our DFT code (196 atoms): 797 s on 16 vCPUs (AMD EPYC).", "r²SCAN single point in our DFT code (178 atoms): 166 s on 16 vCPUs (Intel Xeon)."]}